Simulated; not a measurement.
{"formula": "Cs2Y2PuS6", "space_group": "C2/m", "property": "refractive index and optical absorption", "method": {"name": "r²SCAN+rVV10 by independent particles, moved to HSE06's gap, without excitons, local fields, phonons or spin–orbit coupling", "program": "dft", "known_error": "We have no test on magnets, and in our tests on 54 other crystals with direct gaps over 1.2 eV, it missed the refractive index measured below the gap by 3% on average."}, "notes": ["Spin–orbit coupling, which is left out, splits a partly filled f shell, and may change the gap and this spectrum markedly.", "The onsets share the error of HSE06's gap. We have no test on such magnets, and in our tests on four magnetic dioxides of actinides HSE06 missed the measured gap by 0.3 eV on average.", "The remaining notes are on the crystal's structure and ground state.", "A partly filled 5f shell has several states in r²SCAN, and a calculation can end in one that is up to 0.1 eV per atom above the lowest, with another gap and another ranking of the magnetic orders.", "r²SCAN puts the filled 5f levels of plutonium too high and the empty ones too low, so the real gap may be much wider than r²SCAN's.", "r²SCAN+rVV10 can choose the wrong magnetic order, or give one to a crystal that really has none."], "caution": "Some of these results are doubtful; see the notes after them.", "values": {"refractive_index_at_long_wavelengths": 2.13, "electronic_permittivity": 4.52, "refractive_index_at_589_nm": 2.25, "refractive_index_at_589_nm_by_polarisation": {"nearly perpendicular to the ab plane": 2.09, "at 30° from a": 2.3, "at 30° from b": 2.35}, "birefringence_at_long_wavelengths": 0.169, "birefringence_at_589_nm": 0.253, "abbe_number": null, "onset_of_direct_absorption_at_1_per_μm_eV": 2.3, "onset_above_band_gap_eV": 0.12, "onset_of_direct_absorption_at_10_per_μm_eV": 3.2, "direct_absorption_at_589_nm_per_μm": 0, "efficiency_of_an_ideal_solar_cell_0.5_μm_thick_by_direct_absorption_percent": 11.4}, "structure": {"cell": {"a": 6.93, "b": 12.049, "c": 8.497, "beta": 106.26}, "sites": [["Cs", "4g", 0, 0.1685, 0], ["Y", "4h", 0, 0.3335, 0.5], ["Pu", "2c", 0, 0, 0.5], ["S", "4i", 0.2663, 0, 0.3216], ["S", "8j", 0.2238, 0.1647, 0.6783]], "relaxed_in": "r²SCAN+rVV10", "starting_structure": "a calculated one from the Alexandria database"}, "ground_state": {"method": "r²SCAN+rVV10", "program": "dft", "energy_above_hull_meV_per_atom": 8, "magnetic_order": "antiferromagnetic"}, "notes_on_the_results": {"notes": ["Every transition is moved up by 1.30 eV, which makes the least direct gap 2.24 eV, as in HSE06. The band gap in HSE06 is 2.18 eV, and without phonons nothing is absorbed between the two.", "The transition across r²SCAN+rVV10's least direct gap is forbidden or nearly so: its Kane energy 2|p|²/m is under 0.01 eV. The first transition at that point whose mean Kane energy is 1 eV or more lies 2.64 eV higher.", "Some polarisation reaches 1 per μm at 2.26 eV, and at 2.99 eV all of them do, a spread of 0.73 eV. The first polarisation lies at 42° from b and the last at 27° from c, 88° apart. In between, the strongest absorption falls back to 0.30 per μm, at 2.50 eV.", "Up to 9 eV, the mean ε₂, smoothed by 0.1 eV, has peaks of 1.3 at 3.3 eV, 4.6 at 5.3 eV and 6.5 at 8.3 eV.", "The mean index rises by 0.1318 from 656 to 486 nm, for an Abbe number of 9.5, which doesn't count, since the crystal absorbs at or near those wavelengths.", "Sunlight (AM1.5G) offers 11.0 mA/cm² above the band gap of 2.18 eV, of which a film 500 nm thick on a mirror, with no reflection at its front, absorbs 6.6 by direct transitions. With only the radiative loss of a perfect absorber with that gap, a film's efficiency would be 11.4%. That is as uncertain as the absorption near the edge.", "The shift exceeds the gap that it corrects, so the strength of the absorption near the edge is uncertain. Where that absorption is strong, the index is uncertain too, even at long wavelengths. In a magnet one shift for all transitions is crude, and those within an ion's own shell, which colour many such crystals, are missing. Its magnetic order, with its orbitals, has less symmetry than the given structure, and so adds to any difference between polarisations. Domains, or warmth, would average that part out. With Pu, spin–orbit coupling could lower the edge by anything from almost nothing to about 1.2 eV, and no value from this spectrum is corrected for that. If p, d or f levels of Pu form a band edge, spin–orbit coupling mixes them, which can brighten a weak or forbidden transition, though not one that parity forbids, and can shrink the spread between polarisations. r²SCAN+rVV10 misplaces the f levels of Pu, so the transitions from or to them are unreliable.", "The remaining notes are on the crystal's structure and ground state.", "The ground state's moments on plutonium are the spins alone, without the orbital moments that spin–orbit coupling brings. The real moments on plutonium, and their order, may be quite different, or they may vanish.", "In its magnetic order, a distortion strains the crystal by up to 0.4% and shifts atoms by up to 0.01 Å, which is averaged out in the structure that is given."]}, "run_times": {"this_property": ["HSE06 single point with band energies, 2 runs (22 atoms, 12 k-points, bands at 6 k-points, spin-polarised): 20 to 28 min each on 32 vCPUs (Intel Xeon).", "PBEsol+U single point, 2 runs (22 atoms, 6 k-points, spin-polarised): 47 to 76 s each on 4 vCPUs (Intel Xeon).", "PBEsol+U search for the lowest filling of the orbitals (22 atoms, 6 k-points, spin-polarised, light settings): 3.7 min on 4 vCPUs (Intel Xeon).", "r²SCAN+rVV10 single point with independent-particle optics, 2 runs (22 atoms, 72 k-points, spin-polarised): 5.7 min (1 k-point for the optics, 79 empty bands) and 83 min (163 empty bands, k·p interpolation between the k-points) on 16 vCPUs (Intel Xeon).", "Together these used 49 vCPU-hours."]}}